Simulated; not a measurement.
{"formula": "Ca5Au6Zn", "space_group": "Immm", "property": "optical response and colour of a metal", "method": {"name": "r²SCAN", "program": "dft", "known_error": "In our tests on 21 metals, its reflectance near 633 nm missed the measured one by 4 percentage points in the median, but by 19 to 28 in copper, TiN and AuAl₂, and in an earlier test by 38 in VN."}, "notes": ["The spectrum is that of independent particles, without local fields or spin–orbit coupling. The free electrons' damping isn't calculated, but taken as 0.1 eV. The transitions between bands are smeared by 0.1 eV, and their lifetimes, which would smooth peaks and dips, are left out.", "A reflectance is a flat surface's at normal incidence, and the colour is that of its mirror reflection in daylight. They and ε are means over polarisations. The film is free-standing and has that mean ε, and the sunlight is AM1.5G. The sphere is far smaller than the wavelength, and a value for a range is a mean over photon energy.", "r²SCAN puts the filled d bands of Au too high, so any transitions from them begin too low, in a true metal by some tenths of an eV.", "The lowest plasmon is taken as the first energy at which ε₁ rises through zero with an ε₂ under 2, or under 5 if that zero is sharp. The strongest peak of energy loss can lie far higher. Over 8 eV ε₁ often grazes zero, so the plasmon can be many eV wide, and another zero could have counted. Its energy hasn't been tested against measurement."], "values": {"unscreened_plasma_energy_of_free_electrons_eV": 4.45, "least_unscreened_plasma_energy_over_polarisations_eV": 3.86, "polarisation_of_plasmon_and_onset": "along b", "lowest_plasmon_eV": 11.16, "interband_onset_eV": null, "reflectance_percent": {"450 nm": 56, "550 nm": 60, "633 nm": 61, "650 nm": 62}, "permittivity_at_633_nm": {"ε1": -7.4, "ε2": 11}, "interband_ε2": {"0.5 eV": 89, "0.75 eV": 41, "1 eV": 24, "1.25 eV": 20, "1.5 eV": 13, "2 eV": 11, "3 eV": 5.6, "5 eV": 4.7}, "plasmonic_quality_−ε1/ε2_at_633_nm": 0.68, "colour_CIELAB": {"L*": 82, "a*": -1, "b*": 3, "C*": 3}, "sunlight_absorbed_by_an_opaque_piece_percent": 31, "daylight_through_a_10_nm_film_percent": 37, "width_of_hyperbolic_range_eV": 0.0, "absorption_of_a_small_sphere_in_water_um2_per_um3": {"400 to 700 nm": 31, "700 to 1350 nm": 5.3}, "mean_interband_ε2_from_800_to_2500_nm": 32}, "structure": {"cell": {"a": 5.056, "b": 7.07, "c": 14.87}, "sites": [["Ca", "2a", 0, 0, 0], ["Ca", "4i", 0, 0, 0.3254], ["Ca", "4j", 0.5, 0, 0.1646], ["Au", "4h", 0, 0.2268, 0.5], ["Au", "8l", 0, 0.2754, 0.1516], ["Zn", "2d", 0.5, 0, 0.5]], "relaxed_in": "r²SCAN", "starting_structure": "a calculated one from the Alexandria database"}, "ground_state": {"method": "r²SCAN", "program": "dft", "energy_above_hull_meV_per_atom": 84, "magnetic_order": "none"}, "notes_on_the_results": {"notes": ["The free electrons' plasma energy is 4.45 eV (3.9 along a, 5.3 along b and 4.1 along c). The plasmon is given for light polarised along b, where the crystal conducts best. That polarisation's ε₁ first rises through zero at 3.56 eV, but with an ε₂ of 3.6 that is too damped to count as a plasmon. With such a loss a zero counts only if its width is under a fifth of its energy, and this one's width is 0.77 eV. The lowest zero that is sharp, or has little loss, is the plasmon at 11.16 eV.", "Up to 8 eV, the mean ε₂ of the transitions between bands has a local peak of 5.2 at 3.9 eV. For light polarised along b, the ε₂ of the transitions between bands is already over 1 at 0.3 eV, the lowest energy that is looked at, so no onset is given. A clear window, in which it stays under 1 just above the plasmon, is looked for only where the plasmon lies under 5 eV.", "At 633 nm, depending on the polarisation, it reflects 63% along a, 56% along b and 64% along c, a contrast of 8 points.", "Between 0.5 and 5 eV, a small sphere of it in water absorbs with its most prominent peak at 3.36 eV, where its cross-section for each volume is 81 μm² per μm³ and ε is −3.0 + 4.0i for the polarisation that absorbs most. The sphere's plasmon needs ε₁ near −3.5 and a small ε₂.", "From 4.18 eV to 5.26 eV, ε₁ is negative for one polarisation and positive for another, and that is the widest of several such stretches. But to count as hyperbolic it has to be larger in size than ε₂ in both, and no such range is 0.05 eV wide. Within that stretch it comes nearest at 4.32 eV, where ε is −0.41 + 4.5i along a, −0.10 + 5.1i along b and 0.36 + 4.1i along c.", "The remaining notes are on the crystal's structure and ground state.", "The crystal's relaxation began in space group C2/m with 12 atoms in the primitive cell, and ended within 0.03 Å of the higher symmetry of space group Immm."]}, "run_times": {"this_property": ["r²SCAN single point with independent-particle optics (12 atoms, 224 k-points, 112-point k-mesh for the optics, 190 bands, k·p interpolation between the k-points): 42 s on 16 vCPUs (AMD EPYC)."]}}